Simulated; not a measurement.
{"formula": "Tl2CaPaTe4", "space_group": "P2/m", "property": "Bader charges", "method": {"name": "r²SCAN+rVV10, with Bader's analysis of the density", "program": "our DFT code", "known_error": "In our tests on over 100 crystals, our DFT code's and VASP's mean charges of an element differed by 0.01 e in the median, and by about 0.3 e at most, in perchlorates, where our DFT code's match a calculation with all the electrons."}, "notes": ["Sites are numbered by element in the order of the structure's list, and are given only where an element's atoms differ by 0.05 e or more.", "A Bader charge is not an oxidation state: in a salt it's usually smaller, and in an alloy it also counts how the atoms share the space.", "Our own script averages the atoms' charges, and gives any maximum of the density on a bond between two like atoms of a non-metal or metalloid to those atoms.", "The values leave out spin–orbit coupling.", "The remaining notes are on the crystal's structure and ground state.", "Few compounds of Pa have been made, so a missing competing phase is likelier than usual.", "A partly filled 5f shell has several states in r²SCAN, and a calculation can end in one that is up to 0.1 eV per atom above the lowest, with another gap and another ranking of the magnetic orders.", "With spin–orbit coupling a gap in r²SCAN+rVV10 is usually too narrow, so it needn't be nearer the real one than the gap without.", "r²SCAN+rVV10 can choose the wrong magnetic order, or give one to a crystal that really has none."], "caution": "The crystal's structure or ground state is in some doubt; see the notes after the results.", "structure": {"cell": {"a": 7.757, "b": 4.463, "c": 8.484, "beta": 107.36}, "sites": [["Tl", "1a", 0, 0, 0], ["Tl", "1e", 0.5, 0.5, 0], ["Ca", "1f", 0, 0.5, 0.5], ["Pa", "1g", 0.5, 0, 0.5], ["Te", "2m", 0.25, 0, 0.7176], ["Te", "2n", 0.2665, 0.5, 0.2803]], "relaxed_in": "r²SCAN+rVV10", "starting_structure": "a calculated one from the Alexandria database"}, "values": {"mean_charges_e": {"Tl": 0.49, "Ca": 1.46, "Pa": 1.87, "Te": -1.08}, "charges_of_unlike_sites_e": {"Te1": -1.1, "Te2": -1.05}, "mean_basin_volumes_Å3": {"Tl": 32.3, "Ca": 14.8, "Pa": 23.6, "Te": 44.3}}, "ground_state": {"method": "r²SCAN+rVV10", "program": "our DFT code", "energy_above_hull_meV_per_atom": 22, "magnetic_order": "antiferromagnetic", "kind_of_order_is_decided_in_this_method": false}, "notes_on_the_results": {"notes": ["The remaining notes are on the crystal's structure and ground state.", "The ground state's moments on protactinium are the spins alone, without the orbital moments that spin–orbit coupling brings. The real moments on protactinium, and their order, may be quite different, or they may vanish.", "The magnetic order is undecided, since the lowest states are too close to rank with confidence.", "In r²SCAN+rVV10, a gap as narrow as this crystal's is often half the real one, or less."]}, "run_times": {"this_property": ["Our DFT code, r²SCAN+rVV10 single point with Bader charges (16 atoms, 168 k-points, spin-polarised): 7.0 min on 16 vCPUs (Intel Xeon)."]}}